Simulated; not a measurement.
{"formula": "YbPtIn4", "space_group": "Cmcm", "property": "relaxed structure and formation energy", "method": {"name": "r²SCAN", "program": "dft", "known_error": "On alloys and other crystals with few anions or none in our tests, it missed measured formation enthalpies by 0.05 eV per atom and volumes by 1.5% on average."}, "notes": ["A learned potential took the relaxation's first steps, and DFT finished it. No distortion of lower symmetry was looked for, except any that an order of spins or orbitals brings, so the crystal may be unstable against one.", "The values with spin–orbit coupling rest on a further run, with no atom moved. All the others leave it out.", "The hull is built from a list of measured and predicted phases of these elements, in the same method. Most of those were relaxed by a learned potential and then loosely by DFT, which in a few left the potential's cell as it was.", "In our tests the cohesive energies of 22 transition metals missed by 0.4 eV per atom on average, and a compound carries its elements' errors in proportion.", "The states at the Fermi level are averaged over about 0.1 eV.", "A label such as In1 counts that element's sites, in the structure's order.", "The formation energy is relative to fcc Yb, fcc Pt and tetragonal In.", "Our list of phases has no other structure of this formula, so none was compared.", "r²SCAN binds trivalent Yb too weakly, by about 0.6 eV for each Yb atom beyond its usual error, and divalent YbCl₂ by 0.4, in our tests against measurement. It also puts Yb's filled 4f levels too high, which narrows the gap of a compound of divalent Yb or closes it."], "caution": "Some of these results are doubtful; see the notes after them.", "structure": {"cell": {"a": 4.433, "b": 16.513, "c": 7.616}, "sites": [["Yb", "4c", 0, 0.3699, 0.25], ["Pt", "4c", 0, 0.7278, 0.25], ["In", "4a", 0, 0, 0], ["In", "4c", 0, 0.5633, 0.25], ["In", "8f", 0, 0.1816, 0.0482]], "relaxed_in": "r²SCAN", "before_relaxation": {"source": "a measured one from the Crystallography Open Database", "space_group": "Cmcm", "cell": {"a": 4.445, "b": 16.55, "c": 7.516}, "sites": [["Yb", "4c", 0, 0.3708, 0.25], ["Pt", "4c", 0, 0.7263, 0.25], ["In", "4a", 0, 0, 0], ["In", "4c", 0, 0.5642, 0.25], ["In", "8f", 0, 0.1824, 0.0483]]}}, "values": {"formation_energy_eV_per_atom": -0.598, "energy_above_hull_meV_per_atom": 13, "cohesive_energy_eV_per_atom": 3.48, "band_gap_eV": 0.0, "states_at_fermi_level_per_eV_per_atom": 0.46, "unenhanced_sommerfeld_coefficient_mJ_per_K2_per_mol_of_atoms": 1.09, "density_g_per_cm3": 9.86, "volume_Å3_per_atom": 23.23, "magnetic_order": "none", "formation_energy_with_spin_orbit_eV_per_atom": -0.591, "band_gap_with_spin_orbit_eV": 0.0, "states_at_fermi_level_with_spin_orbit_per_eV_per_atom": 0.83, "dimensions_of_bonding": 3, "is_polar": false, "nearest_neighbours_Å": {"Pt–In": 2.72, "In–In": 3.02, "Yb–In": 3.19}, "neighbours": {"Yb": "11 In at 3.19 to 3.63 Å and 2 Pt at 3.23 Å", "Pt": "7 In (3 at 2.72 and 4 at 2.80 Å) and 2 Yb at 3.23 Å", "In1": "6 In (2 at 3.02 and 4 at 3.10 Å) and 4 Yb at 3.63 Å", "In2": "1 Pt at 2.72 Å, 8 In (4 at 3.10 and 4 at 3.33 Å) and 1 Yb at 3.19 Å", "In3": "3 Pt (1 at 2.72 and 2 at 2.80 Å), 6 In at 3.02 to 3.33 Å and 3 Yb (2 at 3.29 and 1 at 3.47 Å)"}, "lowest_mixture_of_other_formulas": [{"formula": "Yb2PtIn8", "space_group": "P4/mmm", "share_of_atoms": 0.407, "formation_energy_eV_per_atom": -0.524, "structure_is_by_analogy": true}, {"formula": "YbPt2In7", "space_group": "I4/mmm", "share_of_atoms": 0.37, "formation_energy_eV_per_atom": -0.568, "structure_is_by_analogy": true}, {"formula": "YbPtIn2", "space_group": "Cmcm", "share_of_atoms": 0.222, "formation_energy_eV_per_atom": -0.843, "structure_is_from": "the Materials Project"}], "energy_above_that_mixture_meV_per_atom": 13}, "measured": ["Measured at an unlisted temperature: a = 4.445 Å, b = 16.550 Å and c = 7.516 Å (Zaremba et al., Zeitschrift für anorganische und allgemeine Chemie 629, 1157, 2003; COD 1536986). The relaxed volume is 0.8% larger. In the measured cell, the relaxed fractional coordinates put every atom within 0.03 Å of its measured place.", "Measured: volume 23.04 Å³/atom (diffraction)."], "notes_on_the_results": {"notes": ["The relaxed crystal is itself among the listed phases, one from the Materials Project, and the Materials Project or the COD lists a sample in its space group.", "No lower state came from starting with parallel or opposed spins.", "Spin–orbit coupling's change in the states at the Fermi level is so large that it may come from a sharp peak in the density of states, and is then unreliable."]}, "run_times": {"relaxation_and_ground_state": ["r²SCAN single point, 6 runs (12 atoms): from 34 s (144 k-points, light settings) to 4.5 min (144 k-points, spin-polarised, light settings) on 4 vCPUs (AMD EPYC), summing to 12 min.", "r²SCAN single point, 5 runs: from 27 s (12 atoms, 360 k-points) to 89 s (24 atoms, 72 k-points, spin-polarised, light settings) on 16 vCPUs, summing to 5.7 min.", "r²SCAN relaxation (12 atoms, 160 k-points, 6 steps): 61 s on 16 vCPUs (AMD EPYC).", "r²SCAN single point with band energies (12 atoms, 162 k-points, bands at 166 k-points): 24 s on 16 vCPUs (AMD EPYC).", "r²SCAN single point with density of states (12 atoms, 80 k-points, 640-point k-mesh for the density of states): 19 s on 16 vCPUs (AMD EPYC).", "r²SCAN+SOC single point with density of states (12 atoms, 80 k-points, 640-point k-mesh for the density of states): 4.2 min on 16 vCPUs (AMD EPYC).", "Together these used 3.9 vCPU-hours."]}}